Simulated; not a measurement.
{"material": "amorphous Ge₂₄Se₇₆", "family": "infrared chalcogenide glasses", "design": {"base": "Se", "second": "Ge", "second_percent": 24, "third": null, "third_percent": 0, "fourth": null, "fourth_percent": 0}, "nominal_atomic_percent": {"Ge": 24.0, "Se": 76.0}, "method": "One cell of this glass, which learned potentials quenched from the melt and DFT then relaxed. One cell's values scatter about the glass's. The melts were cooled under a load, which was chosen to bring six trial glasses near their measured densities. So fast a quench leaves more disorder than a real glass has, and the composition may really crystallise or unmix. VASP then calculated the cells in r²SCAN+rVV10 at one k-point, without spin. A cell counts as relaxed if no force is over 0.15 eV/Å. A learned potential proposes how the ions follow a strain or a field, and directions in which it slides are pinned. That can leave one cell's modulus a fifth too high. The moduli are Voigt's averages, an upper bound. Neighbours are counted within 0.4 Å of the sum of their covalent radii but not across four-membered rings, and their means are over the atoms. The mean bond length averages each kind of bond's median. The formation energy is from the elements' crystals and molecules, whose runs had their own cutoff and k-meshes, with no correction. The electrons' responses are plain r²SCAN's. The spectrum is of independent electrons on a finer mesh, with the empty bands raised by HSE06's shift. Tauc's line is fitted where α is 100,000 to 400,000 per cm. The index is at 1550 nm, from that spectrum alone. The index leaves out the defects' absorption, below the Tauc gap or under 0.25 eV in r²SCAN. A nearly gapless cell's index can be a fifth from the others'.", "check_against_measurements": {"summary": "Against measurements on chalcogenide films and glasses, this method's mean error, and its root-mean-square error in a change, were: density 3% low and 4% (32 cases, and 1 with no value); Young's modulus 14% low and 20% (32 cases); index 7% high and 11% (18 cases); dielectric constant κ 4% high and 24% (8 cases, and 2 with no value); Tauc gap 22% low and 29% (27 cases). Over amorphous materials of all sorts, they were 1% high and 2% for 50 bond lengths, and 1% high and 13% for 53 coordination numbers. Between like materials the Tauc gap did no better than predicting no change. There were too few cases to judge dielectric constant κ. No formation energy or thermal conductivity was compared.", "properties": {"density": {"bar": "met", "least_change_taken_as_resolved": "10%"}, "Young's modulus": {"bar": "missed, with an error in a change of 20%, against a bar of 13% and 44% for predicting no change", "least_change_taken_as_resolved": "22%"}, "refractive index": {"bar": "missed, with an error in a change of 11%, against a bar of 3.5% and 22% for predicting no change", "least_change_taken_as_resolved": "13%"}, "mean bond length": {"bar": "missed, with an error in a change of 2.7% among films, against a bar of 2% and 22% for predicting no change", "least_change_taken_as_resolved": "4%"}, "mean coordination number": {"bar": "missed, with an error in a change of 13% (15% among films), against a bar of 10% and 69% for predicting no change", "least_change_taken_as_resolved": "17%"}}, "failed": {"Tauc gap, between like materials": "an error in a change of 29%, against a bar of 9% and 24% for predicting no change"}}, "atoms_in_the_cell": {"Ge": 24, "Se": 76}, "density_g_per_cm3": 4.113, "youngs_modulus_gpa": 14.639, "mean_coordination": 2.48, "mean_bond_length_angstrom": 2.376, "formation_energy_ev_per_atom": -0.123, "bulk_modulus_gpa": 11.788, "shear_modulus_gpa": 5.661, "failures": [], "structure_from_the_learned_potential": {"cubic_cell_side_angstrom": 14.701, "positions_angstrom": {"Ge": [[1.16, 6.15, 4.491], [9.224, 7.938, 13.043], [13.68, 4.039, 10.213], [10.108, 13.482, 11.591], [4.984, 4.238, 10.093], [13.69, 12.796, 2.975], [5.24, 11.695, 0.852], [11.36, 6.497, 11.445], [7.213, 9.614, 14.649], [7.536, 8.893, 5.723], [5.202, 14.233, 5.041], [9.382, 6.345, 3.993], [2.89, 14.032, 6.886], [6.656, 13.264, 10.187], [2.117, 3.121, 0.756], [2.045, 4.7, 12.021], [10.848, 13.512, 4.829], [8.588, 3.584, 1.235], [3.634, 13.058, 10.413], [13.749, 4.496, 6.539], [5.549, 2.089, 0.72], [12.535, 11.233, 11.247], [12.707, 5.078, 2.942], [12.848, 0.274, 9.836]], "Se": [[12.007, 11.121, 13.577], [0.3, 9.703, 2.672], [8.41, 4.242, 3.57], [11.41, 7.042, 3.013], [4.853, 9.513, 14.695], [8.235, 10.013, 12.543], [4.307, 1.199, 6.509], [1.828, 13.493, 8.907], [3.221, 2.93, 10.978], [3.737, 6.02, 13.043], [10.679, 0.861, 10.575], [1.078, 3.344, 6.982], [7.864, 13.538, 12.219], [14.277, 0.704, 0.53], [9.379, 8.355, 7.14], [12.089, 12.946, 6.826], [12.473, 10.756, 2.919], [4.764, 6.815, 4.612], [13.923, 13.174, 10.977], [4.903, 2.725, 2.956], [2.759, 7.89, 4.052], [2.2, 8.759, 12.235], [5.11, 6.387, 11.185], [7.152, 3.183, 10.304], [13.12, 0.244, 7.428], [12.097, 3.609, 1.147], [12.055, 7.776, 9.516], [6.92, 0.171, 0.443], [5.523, 7.857, 6.561], [10.476, 11.615, 10.174], [1.026, 14.523, 5.436], [1.475, 10.692, 11.12], [7.551, 11.412, 1.451], [13.632, 9.28, 10.376], [0.652, 8.469, 13.926], [6.671, 4.001, 14.577], [4.517, 4.552, 7.807], [14.354, 6.753, 6.209], [11.302, 13.353, 13.672], [12.279, 14.665, 3.317], [7.846, 13.814, 8.189], [0.67, 4.184, 13.87], [12.248, 4.279, 8.337], [8.125, 7.46, 0.386], [0.416, 12.337, 4.862], [7.642, 2.979, 8.016], [0.658, 5.739, 10.372], [8.997, 6.305, 11.354], [5.023, 13.407, 13.989], [5.253, 11.36, 9.978], [0.501, 2.1, 2.192], [8.056, 8.268, 3.519], [2.054, 3.934, 4.9], [1.517, 10.097, 0.785], [5.021, 0.254, 10.507], [0.327, 13.261, 1.02], [9.029, 1.299, 1.402], [9.127, 0.42, 5.4], [12.127, 4.291, 11.95], [10.329, 4.755, 0.137], [2.49, 12.434, 12.407], [3.501, 1.577, 14.343], [9.592, 6.135, 6.406], [6.786, 5.066, 7.294], [4.387, 12.331, 6.243], [3.548, 4.484, 2.146], [8.683, 11.778, 7.452], [10.256, 11.452, 3.889], [11.59, 7.883, 13.359], [3.8, 11.885, 2.732], [0.116, 5.989, 2.362], [14.628, 1.865, 10.303], [7.405, 11.25, 5.506], [7.311, 0.04, 3.95], [12.514, 3.555, 4.75], [3.949, 14.218, 2.977]]}}, "structure_relaxed_by_dft": {"cubic_cell_side_angstrom": 14.623, "positions_angstrom": {"Ge": [[1.291, 6.125, 4.609], [9.174, 7.961, 12.931], [13.635, 4.044, 10.2], [10.084, 13.422, 11.48], [4.976, 4.179, 10.198], [13.646, 12.754, 2.921], [5.08, 11.671, 0.664], [11.271, 6.474, 11.298], [7.086, 9.55, 14.564], [7.637, 8.895, 5.662], [5.199, 14.06, 4.839], [9.373, 6.351, 3.928], [2.987, 13.634, 6.752], [6.596, 13.251, 10.13], [2.118, 3.173, 0.839], [1.995, 4.723, 12.054], [10.735, 13.447, 4.944], [8.552, 3.653, 1.175], [3.604, 12.879, 10.342], [13.736, 4.502, 6.577], [5.526, 2.138, 0.724], [12.578, 11.204, 11.121], [12.718, 5.146, 2.949], [12.808, 0.371, 9.711]], "Se": [[12.155, 11.19, 13.477], [13.948, 9.195, 2.557], [8.406, 4.246, 3.524], [11.375, 7.091, 2.917], [4.738, 9.465, 14.414], [8.208, 10.064, 12.531], [4.311, 0.974, 6.449], [1.838, 13.145, 8.74], [3.111, 2.939, 10.97], [3.714, 5.972, 13.101], [10.61, 0.865, 10.42], [1.096, 3.288, 7.034], [7.842, 13.525, 12.135], [14.14, 0.835, 0.603], [9.546, 8.397, 6.985], [11.877, 12.944, 6.962], [12.215, 10.924, 2.347], [4.852, 6.781, 4.795], [13.893, 13.181, 10.825], [4.928, 2.725, 2.985], [2.898, 7.835, 4.064], [2.007, 8.701, 12.326], [5.118, 6.343, 11.263], [7.129, 3.106, 10.446], [13.122, 0.284, 7.353], [12.052, 3.631, 1.2], [12.047, 7.668, 9.354], [6.959, 0.301, 0.344], [5.644, 7.994, 6.639], [10.417, 11.453, 10.19], [1.196, 14.104, 5.236], [1.372, 10.609, 11.092], [7.336, 11.353, 1.47], [13.602, 9.204, 10.267], [0.304, 8.334, 13.823], [6.607, 4.09, 14.5], [4.516, 4.471, 7.898], [14.391, 6.766, 6.294], [11.38, 13.402, 13.506], [12.13, 14.537, 3.349], [7.846, 13.822, 8.172], [0.624, 4.201, 13.899], [12.196, 4.255, 8.33], [8.084, 7.426, 0.35], [0.347, 11.944, 4.727], [7.599, 2.765, 8.156], [0.615, 5.808, 10.429], [8.892, 6.309, 11.262], [4.966, 13.369, 13.701], [5.312, 11.272, 9.87], [0.494, 2.183, 2.288], [8.016, 8.266, 3.436], [2.112, 3.894, 4.963], [1.013, 9.704, 1.085], [4.884, 0.244, 10.422], [0.396, 13.355, 1.053], [9.02, 1.362, 1.318], [9.003, 0.459, 5.358], [11.988, 4.263, 11.864], [10.346, 4.805, 0.129], [2.588, 12.31, 12.416], [3.451, 1.588, 14.337], [9.616, 6.152, 6.318], [6.794, 4.812, 7.343], [4.596, 12.04, 5.983], [3.595, 4.525, 2.206], [8.614, 11.697, 7.657], [10.011, 11.278, 4.194], [11.543, 7.92, 13.16], [3.569, 11.859, 2.475], [0.253, 6.055, 2.455], [14.621, 1.89, 10.235], [7.75, 11.375, 5.419], [7.286, 0.015, 3.787], [12.497, 3.635, 4.753], [3.93, 14.161, 2.791]]}}, "run_times": ["melt and quench on a learned NEP in LAMMPS, and an anneal on PET-MAD-S 1.6, 6 runs (100 atoms): 842 to 1,371 s each on 4 vCPUs (AMD EPYC).", "r²SCAN+rVV10 relaxation in VASP, 6 runs (100 atoms): 357 to 792 s each on 16 vCPUs (AMD EPYC, Intel Xeon).", "r²SCAN response to a field in VASP, 4 runs (100 atoms): 1,113 to 3,768 s each on 16 vCPUs (AMD EPYC, Intel Xeon).", "r²SCAN+rVV10 force constants in VASP, 4 runs (100 atoms): 443 to 735 s each on 16 vCPUs (AMD EPYC, Intel Xeon).", "r²SCAN+rVV10 elastic constants in VASP, 6 runs (100 atoms): 684 to 1,395 s each on 16 vCPUs (AMD EPYC, Intel Xeon).", "HSE06 levels in VASP, 4 runs (100 atoms): 178 to 234 s each on 16 vCPUs (AMD EPYC, Intel Xeon).", "r²SCAN optical spectrum in VASP, 4 runs (100 atoms): 435 to 684 s each on 16 vCPUs (AMD EPYC, Intel Xeon)."]}